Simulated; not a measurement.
{"formula": "LaMgSi", "space_group": "P4/nmm", "property": "a calculation that gave no result", "of": {"calculation": "magnetocrystalline anisotropy", "settings": {"functional": "r2SCAN", "self-consistent": false}}, "method": {"name": "magnetocrystalline anisotropy, for the crystal as relaxed in r²SCAN", "program": "dft"}, "notes": ["The remaining notes are on the crystal's structure and ground state.", "r²SCAN can give a metal moments that are too large, or that the real one lacks, and can choose the wrong order."], "structure": {"origin_choice": 2, "cell": {"a": 4.348, "c": 7.738}, "sites": [["La", "2c", 0.25, 0.25, 0.3524], ["Mg", "2a", 0.75, 0.25, 0], ["Si", "2c", 0.25, 0.25, 0.7759]], "relaxed_in": "r²SCAN", "starting_structure": "a calculated one from the Alexandria database"}, "ground_state": {"method": "r²SCAN", "program": "dft", "energy_above_hull_meV_per_atom": 26, "magnetic_order": "ferromagnetic"}, "notes_on_the_results": {"notes": ["The anisotropy is not settled, since the spins' response to spin–orbit coupling could not be solved."]}, "run_times": {"this_calculation": ["r²SCAN single point with force-theorem magnetic anisotropy, stopped by an error (6 atoms, 405 k-points, spin-polarised): 15 s on 16 vCPUs (AMD EPYC)."]}}